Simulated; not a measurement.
{"formula": "Y3Si6N11", "space_group": "P4bm", "property": "piezoelectric response", "method": {"name": "r²SCAN, from the Berry phases and stresses of strained cells, the Born charges and the vibrations at Γ, at 0 K", "program": "dft", "known_error": "In our tests of r²SCAN on three crystals like wurtzite, d₃₃ was 2 to 20% from the measured one, and a soft crystal's coefficients, or those whose electrons' and atoms' parts largely cancel, can be much further off."}, "notes": ["The coefficients are the independent ones of one domain, in Voigt's notation, with x along a and y in the plane of a and b. e is for a held strain, and d for a free crystal.", "The remaining notes are on the crystal's structure and ground state.", "The gap in r²SCAN is typically 20 to 30% too narrow, by our tests."], "caution": "Some of these results are doubtful; see the notes after them.", "values": {"largest_longitudinal_e_C_per_m2": 1.48, "largest_longitudinal_d_pC_per_N": 4.9, "largest_shear_d_pC_per_N": 8.8, "size_of_hydrostatic_d_pC_per_N": 5.5, "largest_longitudinal_g_mV_m_per_N": 43.1, "largest_thickness_coupling_k2_percent": 6.5, "largest_shear_thickness_coupling_k2_percent": 5.0, "largest_clamped_film_e31f_C_per_m2": 0.41, "largest_harvesting_figure_GPa": 1.3, "e_C_per_m2": {"e15": -0.8, "e31": -0.48, "e33": -1.48}, "d_pC_per_N": {"d15": -8.8, "d31": -0.6, "d33": -4.3}, "elastic_constants_GPa": {"C11": 274, "C12": 141, "C13": 56.2, "C33": 327, "C44": 91.4, "C66": 143}}, "structure": {"cell": {"a": 9.9, "c": 4.85}, "sites": [["Y", "2a", 0, 0, 0], ["Y", "4c", 0.1826, 0.6826, 0.0128], ["Si", "4c", 0.3809, 0.8809, 0.07], ["Si", "8d", 0.0798, 0.2083, 0.5579], ["N", "2b", 0.5, 0, 0.1012], ["N", "4c", 0.3476, 0.8476, 0.7218], ["N", "8d", 0.0791, 0.2235, 0.2036], ["N", "8d", 0.0793, 0.8189, 0.6799]], "relaxed_in": "r²SCAN", "starting_structure": "a calculated one from the Materials Project"}, "ground_state": {"method": "r²SCAN", "program": "dft", "energy_above_hull_meV_per_atom": 0, "magnetic_order": "none"}, "notes_on_the_results": {"notes": ["The longitudinal e is largest in size along c, at −1.48 C/m². Of that, +0.50 comes from the electrons with the atoms held, and −1.98 from the atoms' shifts.", "A plate's most nearly longitudinal thickness vibration has a coupling k² of up to 6.5%, with the plate's normal along c. Along it, the static permittivity with the cell held is 10.9, and the stiffness against stretching is 327 GPa. A shear thickness vibration's k² is up to 5.0%, with the normal along any direction normal to c. Its motion is along (x, y, z) = (0.00, 0.00, 1.00) if the normal lies along x, with an e of 0.80 C/m² in size and a stiffness at zero field of 91.4 GPa. The static permittivity along that normal is 15.1.", "In a film that its substrate holds in the plane, the transverse coefficient e₃₁,f, which is the charge on its faces for a stretch in the plane, is up to 0.41 C/m² in size, with the film's normal along (x, y, z) = (0.62, 0.62, 0.49). With that normal, e₃₁,f is +0.41 C/m² for a stretch along (x, y, z) = (−0.35, −0.35, 0.87), against −0.03 for one across that. Of the +0.41, +0.44 comes from the electrons with the atoms held, and −0.03 from the atoms' shifts. The harvesting figure e₃₁,f²/ε is up to 1.3 GPa, with the normal along (x, y, z) = (0.61, 0.61, 0.51), where the film's relative permittivity is 14.7.", "In size, the largest longitudinal d is 4.9 pC/N, along any direction 38° from c. The largest voltage coefficient g of a plate with electrodes on its faces, which is d over the free crystal's permittivity, both along its normal, is 43.1 mV m/N, along any direction 26° from c. The largest shear coefficient of any cut is 8.8 pC/N in size, with the field along any direction normal to c, and the shear in a plane that contains the field. The hydrostatic coefficient, which is the polarisation that an equal pressure on all sides gives, is 5.5 pC/N in size. For a field along the polar axis, in whichever sense gives the larger result, the least of the three principal strain coefficients is 0.6 pC/N. That is no further from zero than its error of 0.8 pC/N, so its sign isn't settled."]}, "run_times": {"this_property": ["r²SCAN DFPT Γ-point phonons, permittivity and Born charges with their ground state (40 atoms, 24 k-points, further k-points of its own for the field's response): 1.9 min on 16 vCPUs (AMD EPYC).", "r²SCAN single point with Berry-phase polarisation, 2 runs (40 atoms, 45 k-points): 1.8 to 2.1 min each on 4 vCPUs (AMD EPYC).", "r²SCAN single point with Berry-phase polarisation, 3 runs (40 atoms, 45 k-points): 53 to 72 s each on 16 vCPUs (AMD EPYC), summing to 3.2 min.", "Together these used 98 vCPU-minutes."]}}